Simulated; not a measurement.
{"formula": "NdEr3S6", "space_group": "P2_1/m", "property": "dielectric response", "method": {"name": "r²SCAN perturbation theory, at 0 K", "program": "our DFT code", "known_error": "In our tests against measurements, in r²SCAN, electronic permittivities of main-group and closed-shell compounds were typically 4% too high (65 crystals), and static ones under 20 were 4% off (85, mostly measured at room temperature), but no tested crystal had 4f in the core without being an oxide."}, "notes": ["In our tests on crystals that have gaps under 1.5 eV and no Pb or Bi, the electronic permittivity was up to 40% off.", "The indices and the reflectance, at normal incidence, hold well below the gap and above the vibrations, and the polarisability is by Clausius and Mossotti's relation. A single permittivity is a mean over directions, and the single index and the reflectance follow from the mean electronic permittivity. The principal indices are listed lowest first, and the birefringence is their spread.", "Tensors have x along a and y in the plane of a and b, and a Born tensor is that of the atom at its site's listed position, with a row for each direction of the field. An element's sites are numbered in the structure's order.", "The listed frequencies are harmonic, at Γ and transverse, with each degenerate set given once. Stability away from Γ wasn't calculated.", "The remaining notes are on the crystal's structure and ground state.", "Nd and Er are calculated as trivalent, with their 4f electrons held in the core, so those moments and levels are left out. Their PAW files are pslibrary's, regenerated with an added f projector that was set by agreement with VASP.", "The gap in r²SCAN is typically 20 to 30% too narrow, by our tests."], "caution": "Some of these results are doubtful; see the notes after them.", "structure": {"cell": {"a": 10.992, "b": 3.952, "c": 11.262, "beta": 108.85}, "sites": [["Nd", "2e", 0.0492, 0.25, 0.1952], ["Er", "2e", 0.1614, 0.25, 0.5868], ["Er", "2e", 0.4412, 0.25, 0.3328], ["Er", "2e", 0.6801, 0.25, 0.0019], ["S", "2e", 0.1186, 0.25, 0.9635], ["S", "2e", 0.3944, 0.25, 0.5584], ["S", "2e", 0.4777, 0.25, 0.1117], ["S", "2e", 0.7343, 0.25, 0.7719], ["S", "2e", 0.8027, 0.25, 0.2513], ["S", "2e", 0.9182, 0.25, 0.5932]], "relaxed_in": "r²SCAN", "starting_structure": "a calculated one from the Materials Project"}, "values": {"static_permittivity": 15.5, "electronic_permittivity": 6.35, "ionic_permittivity": 9.13, "refractive_index": 2.52, "principal_refractive_indices": [2.495, 2.531, 2.535], "birefringence": 0.041, "reflectance_below_the_gap": 0.187, "electronic_polarisability_Å3_per_formula_unit": 35.4, "static_permittivity_tensor": [[14.3, 0, 0.2], [0, 16.9, 0], [0.2, 0, 15.3]], "electronic_permittivity_tensor": [[6.24, 0, -0.06], [0, 6.41, 0], [-0.06, 0, 6.41]], "born_charges_e": [{"site": "Nd", "mean": 3.88, "tensor": [[3.74, 0, -0.16], [0, 4.03, 0], [-0.33, 0, 3.86]]}, {"site": "Er1", "mean": 3.9, "tensor": [[3.87, 0, -0.28], [0, 4.31, 0], [-0.09, 0, 3.52]]}, {"site": "Er2", "mean": 3.94, "tensor": [[3.09, 0, 0.34], [0, 4.18, 0], [0.11, 0, 4.56]]}, {"site": "Er3", "mean": 3.75, "tensor": [[3.9, 0, 0.1], [0, 3.61, 0], [0.4, 0, 3.72]]}, {"site": "S1", "mean": -2.53, "tensor": [[-2.32, 0, -0.32], [0, -2.97, 0], [-0.34, 0, -2.31]]}, {"site": "S2", "mean": -2.69, "tensor": [[-3.19, 0, -0.05], [0, -2.38, 0], [-0.02, 0, -2.49]]}, {"site": "S3", "mean": -2.47, "tensor": [[-2.57, 0, 0.41], [0, -2.29, 0], [0.24, 0, -2.56]]}, {"site": "S4", "mean": -2.62, "tensor": [[-2.75, 0, -0.44], [0, -3.02, 0], [-0.22, 0, -2.08]]}, {"site": "S5", "mean": -2.55, "tensor": [[-1.85, 0, 0.21], [0, -2.55, 0], [0.24, 0, -3.25]]}, {"site": "S6", "mean": -2.61, "tensor": [[-1.93, 0, 0.19], [0, -2.92, 0], [0.01, 0, -2.99]]}], "infrared_active_frequencies_cm-1": [43, 59, 65, 70, 76, 98, 118, 126, 134, 179, 182, 187, 188, 204, 205, 210, 222, 227, 230, 234, 250, 253, 282, 289, 300, 309, 337], "permittivity_that_each_adds": [0.0, 0.0, 0.03, 0.0, 0.0, 0.03, 0.15, 0.01, 0.08, 1.21, 1.57, 3.12, 0.13, 0.43, 0.05, 0.89, 0.08, 0.62, 0.01, 0.38, 0.08, 0.08, 0.01, 0.01, 0.01, 0.07, 0.08], "other_optical_frequencies_cm-1": [62, 62, 67, 71, 72, 80, 82, 101, 113, 126, 127, 151, 175, 199, 202, 216, 217, 219, 223, 228, 237, 247, 249, 252, 257, 267, 296, 306, 337, 348], "highest_polar_longitudinal_frequency_cm-1": 354}, "ground_state": {"method": "r²SCAN", "program": "our DFT code", "energy_above_hull_meV_per_atom": 0, "magnetic_order_without_4f_moments": "none"}, "notes_on_the_results": {"notes": ["The least direct gap is only 1.33 eV in r²SCAN, whose gaps are usually too narrow, so the electronic permittivity and the figures that grow with it may be too large. In our tests r²SCAN's ε∞ was 7% above measurement in GaAs, but 29% in Cu₂O, whose band edge has d states.", "Of the 9.13 that the ions add to the mean permittivity, 3.12 comes from the vibration at 187 cm⁻¹ (kinetic energy 79% S and 13% Er), 1.57 from that at 182 cm⁻¹ (82% S) and 1.21 from that at 179 cm⁻¹ (81% S and 11% Er). The lowest vibration that adds 0.1 or more is at 118 cm⁻¹ (77% Er and 14% Nd), and adds 0.15. The polar vibrations' mean frequency, weighted by what each adds and taken over inverse squares, is 190 cm⁻¹. That leaves out those under 118 cm⁻¹, which together add only 0.07.", "The lowest optical vibration's kinetic energy is 79% Er and 18% S, and the highest one's 95% S.", "The structure's symmetry forbids piezoelectricity."]}, "run_times": {"this_property": ["Our DFT code, r²SCAN DFPT Γ-point phonons, permittivity and Born charges with their ground state (20 atoms, 48 k-points, 336-point k-mesh for the field's response in a reduced basis): 34 min on 16 vCPUs (Intel Xeon)."]}}